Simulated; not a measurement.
{"formula": "KIn(SO4)2", "space_group": "C2/m", "property": "spin–orbit splittings at the band edges", "method": {"name": "r²SCAN with spin–orbit coupling", "program": "dft", "known_error": "In our tests on 11 semiconductors with no atom heavier than tellurium, r²SCAN's split-off energies were typically 5% under the measured ones (in Carrier and Wei, arXiv:cond-mat/0403409), while its gaps are usually too narrow, and its spin splittings have had only one test against measurement (Sakano et al., arXiv:1205.3005)."}, "notes": ["The bands, and so the gap, were made self-consistent with spin–orbit coupling, with no atom moved.", "The crystal has an inversion, which with time reversal keeps every level twofold, so no band's spins are split.", "Coordinates of k are in the reciprocal axes of the conventional cell.", "The remaining notes are on the crystal's structure and ground state.", "The gap in r²SCAN is typically 20 to 30% too narrow, by our tests."], "structure": {"cell": {"a": 8.274, "b": 5.314, "c": 8.018, "beta": 95.08}, "sites": [["K", "2a", 0, 0, 0], ["In", "2c", 0, 0, 0.5], ["S", "4i", 0.3755, 0, 0.7079], ["O", "4i", 0.255, 0, 0.5597], ["O", "4i", 0.3063, 0, 0.8671], ["O", "8j", 0.0193, 0.2726, 0.3045]], "relaxed_in": "r²SCAN", "starting_structure": "a calculated one from the Open Quantum Materials Database"}, "values": {"r²SCAN_gap_without_the_coupling_eV": 4.81, "r²SCAN_gap_with_the_coupling_eV": 4.81, "valence_top_at": "zone-boundary point k = (1, 0, 0)", "conduction_bottom_at": "Γ", "valence_spin_splitting_meV": 0, "valence_spin_splitting_coefficient_α_eV_Å": 0, "conduction_spin_splitting_meV": 0, "conduction_spin_splitting_coefficient_α_eV_Å": 0}, "ground_state": {"method": "r²SCAN", "program": "dft", "energy_above_hull_meV_per_atom": 0, "magnetic_order": "none"}, "notes_on_the_results": {"notes": ["Without the coupling, neither edge is a threefold level that lies clear of the other bands, so no split-off energy is given."]}, "run_times": {"this_property": ["r²SCAN+SOC single point with band energies (12 atoms, 63 k-points, with a search for the band edges over many further k-points): 19 s on 16 vCPUs (Intel Xeon)."]}}